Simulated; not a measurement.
{"formula": "CsScIn2I6", "space_group": "R3", "property": "relaxed structure and formation energy", "method": {"name": "r²SCAN+rVV10", "program": "our DFT code"}, "notes": ["A learned potential took the relaxation's first steps, and DFT finished it. No distortion of lower symmetry was looked for, except any that an order of spins or orbitals brings, so the crystal may be unstable against one.", "The values with spin–orbit coupling rest on a further run, with no atom moved. All the others leave it out. In our tests on six compounds, our DFT code and VASP differed by 0.01 eV per atom on average in the coupling's effect on the formation energy.", "The hull is built from a list of measured and predicted phases of these elements, in the same method. Most of those were relaxed by a learned potential and then loosely by DFT, which in a few left the potential's cell as it was.", "In our tests the cohesive energies of 22 transition metals missed by 0.4 eV per atom on average, and a compound carries its elements' errors in proportion.", "A label such as In1 counts that element's sites, in the structure's order.", "The formation energy is relative to bcc Cs, hcp Sc (ferromagnetic in r²SCAN+rVV10, unlike the real metal; the moments lower that metal by about 40 meV per Sc atom), fcc In and solid I₂.", "Our list of phases has no other structure of this formula, so none was compared.", "The gap of a halide in r²SCAN+rVV10 is typically 25 to 35% too narrow, by our tests."], "structure": {"cell": {"a": 8.29, "c": 22.859}, "sites": [["Cs", "3a", 0, 0, 0], ["Sc", "3a", 0, 0, 0.4889], ["In", "3a", 0, 0, 0.3029], ["In", "3a", 0, 0, 0.8241], ["I", "9b", 0.0534, 0.7475, 0.4116], ["I", "9b", 0.0592, 0.3704, 0.2266]], "relaxed_in": "r²SCAN+rVV10", "before_relaxation": {"source": "a calculated one from the Alexandria database", "space_group": "R3", "cell": {"a": 8.559, "c": 23.004}, "sites": [["Cs", "3a", 0, 0, 0], ["Sc", "3a", 0, 0, 0.488], ["In", "3a", 0, 0, 0.2985], ["In", "3a", 0, 0, 0.8144], ["I", "9b", 0.0363, 0.7475, 0.4092], ["I", "9b", 0.053, 0.3831, 0.2242]]}}, "values": {"formation_energy_eV_per_atom": -1.075, "energy_above_hull_meV_per_atom": 89, "cohesive_energy_eV_per_atom": 2.98, "band_gap_eV": 1.55, "gap_is_direct": false, "least_direct_gap_eV": 1.58, "density_g_per_cm3": 4.28, "volume_Å3_per_atom": 45.35, "magnetic_order": "none", "formation_energy_with_spin_orbit_eV_per_atom": -1.058, "band_gap_with_spin_orbit_eV": 1.52, "least_direct_gap_with_spin_orbit_eV": 1.54, "dimensions_of_bonding": 3, "is_polar": true, "nearest_neighbours_Å": {"Sc–I": 2.87, "In–I": 3.27, "Cs–I": 3.78}, "neighbours": {"Cs": "6 I (3 at 3.78 and 3 at 3.95 Å) and 1 In at 4.02 Å [CsI₆ octahedron, angles 86 to 99°]", "Sc": "6 I (3 at 2.87 and 3 at 2.94 Å) [ScI₆ octahedron, angles 88 to 94°]", "In1": "6 I (3 at 3.35 and 3 at 3.42 Å) [InI₆ octahedron, angles 73 to 105°]", "In2": "6 I (3 at 3.27 and 3 at 3.49 Å) and 1 Cs at 4.02 Å [InI₆ octahedron, angles 73 to 101°]", "I1": "1 Sc at 2.94 Å, 2 In at 3.27 and 3.42 Å and 1 Cs at 3.78 Å", "I2": "1 Sc at 2.87 Å, 2 In at 3.35 and 3.49 Å and 1 Cs at 3.95 Å"}, "lowest_mixture_of_other_formulas": [{"formula": "Cs3Sc2I9", "space_group": "P6_3/mmc", "share_of_atoms": 0.467, "formation_energy_eV_per_atom": -1.636, "structure_is_from": "the Materials Project"}, {"formula": "InI", "space_group": "Cmcm", "share_of_atoms": 0.4, "formation_energy_eV_per_atom": -0.522, "structure_is_from": "the Materials Project"}, {"formula": "ScI3", "space_group": "R-3", "share_of_atoms": 0.133, "formation_energy_eV_per_atom": -1.437, "structure_is_by_analogy": true}], "energy_above_that_mixture_meV_per_atom": 89}, "notes_on_the_results": {"notes": ["Through its 6 I, Sc shares a face with 1 In, edges with 3 In, and corners with 3 In. Through its 6 I, In1 shares a face with 1 Sc, and corners with 3 Sc and 6 In (In–I–In 117 to 148°). Through its 6 I, In2 shares edges with 3 Sc, and corners with 6 In (In–I–In 117 to 148°). That count leaves out Cs.", "No moments survive from a start with parallel spins.", "The band gap is indirect, from Γ to a point near k = (0.33, −0.13, 0.67). The least direct gap lies at Γ. Here k is in the reciprocal axes of the conventional cell."], "on_the_method": {"known_error": "On compounds with a large volume per atom in our tests, it missed measured formation enthalpies by 0.06 eV per atom and volumes by 1.7% on average. Its competing phases and elements may have used any of our builds. Put on one zero, their energies agreed within 0.13 meV per atom in nine of ten, but about one magnetic run in fifty ended in another state."}}, "run_times": {"relaxation_and_ground_state": ["The learned potential PET-MAD, first guess at the structure, which DFT may not use (10 atoms): 16 s on 4 vCPUs (AMD EPYC).", "Our DFT code, r²SCAN+rVV10 single point, 2 runs (10 atoms): 10 s (16 k-points) and 20 s (25 k-points, spin-polarised) on 4 vCPUs (Intel Xeon).", "Our DFT code, r²SCAN+rVV10 relaxation, 2 runs (10 atoms): 11 s (98 k-points, 2 steps) and 15 s (25 k-points, 7 steps) on 16 vCPUs (Intel Xeon).", "Our DFT code, r²SCAN+rVV10 single point with band energies (10 atoms, 25 k-points, bands at 44 k-points): 17 s on 16 vCPUs (Intel Xeon).", "Our DFT code, r²SCAN+rVV10 single point with band energies (10 atoms, 25 k-points, bands at 18 k-points): 25 s on 4 vCPUs (Intel Xeon).", "Our DFT code, r²SCAN+rVV10+SOC single point with band energies (10 atoms, 16 k-points, bands at 10 k-points): 21 s on 16 vCPUs (Intel Xeon).", "Together these used 22 vCPU-minutes."]}}